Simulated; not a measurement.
{"formula": "Au4GaAl", "space_group": "P2_1/c", "property": "plasma frequency and Fermi velocity", "method": {"name": "r²SCAN", "program": "The DFT code and BoltzTraP2 26.3.1", "known_error": "In our tests on 28 metals, its plasma frequencies missed the measured ones by 13% in the median and were mostly too high, most of all in the magnets Fe and FeSn, at 1.7 and 2.6 times the measured."}, "notes": ["BoltzTraP2 interpolated the bands from 2016 irreducible k-points. The sums over the Fermi surface are at 300 K, without spin–orbit coupling. The plasma frequency is Drude's, unscreened. All electrons are taken to have one mean free path λ, which isn't calculated. Correlations that make electrons heavier are left out."], "values": {"plasma_frequency_eV": 6.62, "rms_fermi_velocity_1e5_m_per_s": 10.3, "resistivity_times_mean_free_path_1e-16_ohm_m2": 12.2, "lowest_plasma_frequency_eV": 6.15, "highest_plasma_frequency_eV": 7.28, "resistivity_times_mean_free_path_along_best_axis_1e-16_ohm_m2": 10.4, "resistivity_times_mean_free_path_along_worst_axis_1e-16_ohm_m2": 13.4}, "structure": {"cell": {"a": 6.232, "b": 7.36, "c": 4.822, "beta": 107.69}, "sites": [["Au", "4e", 0.1576, 0.1539, 0.621], ["Au", "4e", 0.3523, 0.6547, 0.9105], ["Ga", "2a", 0, 0, 0], ["Al", "2b", 0.5, 0, 0]], "relaxed_in": "r²SCAN", "starting_structure": "a calculated one from the Alexandria database"}, "ground_state": {"method": "r²SCAN", "program": "dft", "energy_above_hull_meV_per_atom": 65, "magnetic_order": "none"}, "notes_on_the_results": {"notes": ["The plasma frequency is 7.28 eV at 5° from [101], 6.39 along b and 6.15 at 10° from [10−1], with a root mean square of 6.62. On their own k-mesh, these sums have 0.28 states per eV and atom at the Fermi level.", "The resistivity times λ is 10.4 × 10⁻¹⁶ Ω m² along [101], 13.2 along b and 13.4 at 15° from [10−1], with a harmonic mean of 12.2."]}, "run_times": {"this_property": ["r²SCAN single point with band energies, 9 runs (12 atoms, 210 k-points): from 8 s (bands at 113 k-points) to 63 s (bands at 672 k-points) on 16 vCPUs, summing to 4.0 min.", "BoltzTraP2, band interpolation and Boltzmann transport, 4 runs (12 atoms, 7 bands): from 11 s (113 irreducible k-points) to 28 s (2,016 irreducible k-points) on 4 vCPUs (AMD EPYC), summing to 65 s.", "Together these used 68 vCPU-minutes."]}}